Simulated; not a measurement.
{"formula": "LaTiCo", "space_group": "P4/nmm", "property": "relaxed structure and formation energy", "method": {"name": "r²SCAN", "program": "dft", "known_error": "On alloys and other crystals with few anions or none in our tests, it missed measured formation enthalpies by 0.05 eV per atom and volumes by 1.5% on average. Its competing phases and elements may have used any of our builds. Put on one zero, their energies agreed within 0.13 meV per atom in nine of ten, but about one magnetic run in fifty ended in another state."}, "notes": ["A learned potential took the relaxation's first steps, and DFT finished it. No distortion of lower symmetry was looked for, except any that an order of spins or orbitals brings, so the crystal may be unstable against one.", "The hull is built from a list of measured and predicted phases of these elements, in the same method. Most of those were relaxed by a learned potential and then loosely by DFT, which in a few left the potential's cell as it was.", "In our tests the cohesive energies of 22 transition metals missed by 0.4 eV per atom on average, and a compound carries its elements' errors in proportion.", "The states at the Fermi level are averaged over about 0.1 eV.", "Our list of phases has no other structure of this formula, so none was compared.", "r²SCAN puts the magnetic metals Cr, Fe and Co too low in energy beside many of their compounds, so one that has been made can seem unstable, most of all where that element is among its competing phases. In our tests, the formation energies of CoSb, Co₂P, Zr₂Co, HfCo₂, FeGe, FeSi and Cr₃Si lay about 0.1 to 0.2 eV per atom above measured ones, but those of Pt's alloys with Cr or Fe (CrPt₃, FePt, FePt₃ and Fe₃Pt) lay about as far below."], "structure": {"origin_choice": 2, "cell": {"a": 4.38, "c": 6.176}, "sites": [["La", "2c", 0.25, 0.25, 0.3844], ["Ti", "2a", 0.75, 0.25, 0], ["Co", "2c", 0.25, 0.25, 0.8155]], "relaxed_in": "r²SCAN", "before_relaxation": {"source": "a calculated one from the Alexandria database", "space_group": "P4/nmm", "origin_choice": 2, "cell": {"a": 4.379, "c": 6.306}, "sites": [["La", "2c", 0.25, 0.25, 0.3799], ["Ti", "2a", 0.75, 0.25, 0], ["Co", "2c", 0.25, 0.25, 0.8186]]}}, "values": {"formation_energy_eV_per_atom": -0.1, "energy_above_hull_meV_per_atom": 172, "cohesive_energy_eV_per_atom": 4.55, "band_gap_eV": 0.0, "states_at_fermi_level_per_eV_per_atom": 1.0, "unenhanced_sommerfeld_coefficient_mJ_per_K2_per_mol_of_atoms": 2.35, "density_g_per_cm3": 6.89, "volume_Å3_per_atom": 19.74, "magnetic_order": "none", "dimensions_of_bonding": 3, "is_polar": false, "nearest_neighbours_Å": {"Ti–Co": 2.47, "La–Co": 2.66}, "neighbours": {"La": "5 Co (1 at 2.66 and 4 at 3.33 Å), 4 Ti at 3.23 Å and 4 La at 3.41 Å", "Ti": "4 Co at 2.47 Å, 4 Ti at 3.10 Å and 4 La at 3.23 Å", "Co": "4 Ti at 2.47 Å and 5 La (1 at 2.66 and 4 at 3.33 Å)"}, "shortest_distances_of_other_pairs_Å": {"Co–Co": 3.84}, "lowest_mixture_of_other_formulas": [{"formula": "TiCo", "space_group": "Pm-3m", "share_of_atoms": 0.667, "formation_energy_eV_per_atom": -0.408, "structure_is_from": "the Materials Project"}, {"formula": "La", "share_of_atoms": 0.333}], "energy_above_that_mixture_meV_per_atom": 172}, "notes_on_the_results": {"notes": ["The formation energy is relative to double hcp La, ω-Ti (lower in r²SCAN than its usual form) and ferromagnetic fcc Co (lower in r²SCAN than its usual form).", "No lower state came from starting with parallel or opposed spins."]}, "run_times": {"relaxation_and_ground_state": ["The learned potential PET-OMat, first guess at the structure, which DFT may not use (6 atoms): 8 s on 4 vCPUs (AMD EPYC).", "r²SCAN single point, 16 runs: from 11 s (6 atoms, 256 k-points, light settings) to 77 s (12 atoms, 128 k-points, spin-polarised, light settings) on 4 vCPUs (Intel Xeon), summing to 7.9 min.", "r²SCAN relaxation (6 atoms, 288 k-points, 7 steps): 43 s on 4 vCPUs (Intel Xeon).", "r²SCAN relaxation (6 atoms, 720 k-points, 6 steps): 5 s on 16 vCPUs (AMD EPYC).", "r²SCAN single point with band energies (6 atoms, 392 k-points, bands at 186 k-points): 26 s on 4 vCPUs (Intel Xeon).", "Together these used 38 vCPU-minutes."]}}